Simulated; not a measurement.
{"formula": "MgGa2O4", "space_group": "P4_122", "property": "point defect", "of": {"defect": "interstitial H"}, "method": {"name": "DD-RSH-CAM supercell at one k-point, with the atoms held where r²SCAN left them after a search in PBEsol, and corrected for its size", "program": "VASP 6.6.1, with our DFT code for the band gap and the permittivities, and pydefect 0.10.1 for the correction", "known_error": "Hydrogen's levels were 0.13 eV from measured ones on average in eight semiconductors, though in wide gaps it came out deep where a shallow state is also seen."}, "notes": ["Charges from +1 to −1 were calculated, in a supercell of 112 atoms whose images lie 11.7 Å apart. There, at one mean-value k-point, away from Γ, VASP relaxed twelve defect structures with PBEsol, and then, with r²SCAN, the best at each charge that the defect held. A relaxation stops, often at its first step in the second functional, once it is predicted to gain under 4 meV more in the first or 8 meV in the second, and that gain is counted. One that runs out of steps may have up to 50 meV left. The size correction (after Kumagai and Oba) uses a static permittivity of 9.5 to 9.6 by axis.", "Only its likeliest places were calculated, so a lower one may have been missed. Only the nearest neighbours are listed, so longer bonds may be left out.", "In our tests on nine oxides of Zn, Cd or main-group metals, DD-RSH-CAM's gap was always wider than the measured one, by 0.7 eV on average. So this gap may be too wide, and levels may lie nearer one edge or both than is given.", "The remaining notes are on the crystal's structure and ground state.", "The gap in r²SCAN is typically 20 to 30% too narrow, by our tests."], "values": {"host_band_gap_eV": 6.37, "stable_charges": [1, -1], "transition_levels": [{"charges": "+1/-1", "above_valence_band_eV": 5.6, "below_conduction_band_eV": 0.77}]}, "structure": {"cell": {"a": 5.849, "c": 8.264}, "sites": [["Mg", "4a", 0, 0.2448, 0], ["Ga", "4b", 0.5, 0.2427, 0], ["Ga", "4c", 0.2533, 0.2533, 0.375], ["O", "8d", 0.0106, 0.2579, 0.751], ["O", "8d", 0.258, 0.4865, 0.9899]], "relaxed_in": "r²SCAN", "starting_structure": "a calculated one from the Open Quantum Materials Database"}, "ground_state": {"method": "r²SCAN", "program": "our DFT code", "energy_above_hull_meV_per_atom": 0, "magnetic_order": "none"}, "notes_on_the_results": {"notes": ["VASP then ran DD-RSH-CAM on three of the defect's structures and on the perfect cell, with the atoms held. Those are the states that were stable in r²SCAN or might become so, and the hybrid hasn't tested any other charge. The valence-band top is the perfect cell's highest level, moved by r²SCAN's step from its k-point to the true top, and the gap of 6.4 eV is DD-RSH-CAM's by our DFT code. DD-RSH-CAM's share of exact exchange falls from 100% at short range to 28% at long range, which is the inverse of the crystal's electronic permittivity, and is half way between at 0.3 Å.", "As the Fermi level rises through the gap, the defect's charge goes from +1 to −1. (+1/−1) lies 5.60 eV above the valence-band top and 0.77 eV below the conduction-band bottom. It takes more than one electron at once (negative U), and there the charge 0 lies 0.72 eV higher by a hydrogen-like estimate.", "Counting from the valence-band top, the study from r²SCAN's energies, in HSE06's gap of 4.8 eV, has (+1/−1) at 4.27 eV. That puts (+1/−1) 0.49 eV below HSE06's conduction-band bottom.", "At a charge of +1, it has 1 O at 0.99 Å. At a charge of −1, it has 2 Ga at 1.62 Å."]}, "run_times": {"this_property": ["Our DFT code, r²SCAN DFPT permittivity and Born charges with their ground state (28 atoms, 36 k-points, further k-points of its own for the field's response): 19 s on 16 vCPUs (AMD EPYC).", "Our DFT code, RPA@r²SCAN dielectric matrix at one q-point with its ground state (28 atoms, 2 k-points, 1,180 empty bands, 150 eV screening cutoff): 25 s on 16 vCPUs (AMD EPYC).", "Our DFT code, DD-RSH-CAM single point (28 atoms, 32 k-points): 80 s on 16 vCPUs (Intel Xeon).", "Our DFT code, r²SCAN single point (28 atoms, 36 k-points): 18 s on 4 vCPUs (AMD EPYC).", "Our DFT code, HSE06 single point (28 atoms, 32 k-points): 75 s on 16 vCPUs (AMD EPYC).", "Our DFT code, r²SCAN single point with band energies (28 atoms, 64 k-points, bands at 4 k-points): 19 s on 4 vCPUs (Intel Xeon).", "Our DFT code, r²SCAN DFPT Γ-point phonons, permittivity and Born charges with their ground state (28 atoms, 36 k-points, further k-points of its own for the field's response): 76 s on 16 vCPUs (AMD EPYC).", "pydefect, finite-size charge corrections, 18 runs: 2 to 3 s each on 4 vCPUs (AMD EPYC), summing to 41 s.", "Its runs, timed or not, include those on the perfect crystal, and the semilocal search for the defect's structures."]}}